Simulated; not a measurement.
{"formula": "Na3Y2ScS6", "space_group": "C2/m", "property": "refractive index and optical absorption", "method": {"name": "r²SCAN by independent particles, moved to HSE06's gap, without excitons, local fields, phonons or spin–orbit coupling", "program": "dft", "known_error": "In our tests on 54 crystals with direct gaps over 1.2 eV, it missed the refractive index measured below the gap by 3% on average, while Abbe numbers were about a quarter too high, and absorption near the edge was often only half the measured."}, "notes": ["The onsets share the error of HSE06's gap. In our tests on 150 semiconductors to which it gave 1 to 4 eV, HSE06 missed the measured gap by 0.3 eV on average, and was up to about 1 eV too narrow in ionic ones.", "Coordinates of k are in the reciprocal axes of the conventional cell.", "The remaining notes are on the crystal's structure and ground state.", "The gap in r²SCAN is typically 20 to 30% too narrow, by our tests."], "values": {"refractive_index_at_long_wavelengths": 2.24, "electronic_permittivity": 5.0, "refractive_index_at_589_nm": 2.35, "refractive_index_at_589_nm_by_polarisation": {"perpendicular to the ab plane": 2.25, "along b": 2.4, "along a": 2.4}, "birefringence_at_long_wavelengths": 0.12, "birefringence_at_589_nm": 0.152, "abbe_number": 14, "onset_of_direct_absorption_at_1_per_μm_eV": 3.92, "onset_above_band_gap_eV": 0.84, "onset_of_direct_absorption_at_10_per_μm_eV": 4.01, "direct_absorption_at_589_nm_per_μm": 0, "efficiency_of_an_ideal_solar_cell_0.5_μm_thick_by_direct_absorption_percent": 0.2}, "structure": {"cell": {"a": 6.766, "b": 11.721, "c": 6.98, "beta": 108.88}, "sites": [["Na", "2a", 0, 0, 0], ["Na", "4g", 0, 0.3329, 0], ["Y", "4h", 0, 0.1666, 0.5], ["Sc", "2d", 0, 0.5, 0.5], ["S", "4i", 0.2539, 0, 0.7236], ["S", "8j", 0.2355, 0.3394, 0.7249]], "relaxed_in": "r²SCAN", "starting_structure": "a calculated one from the Alexandria database"}, "ground_state": {"method": "r²SCAN", "program": "dft", "energy_above_hull_meV_per_atom": 8, "magnetic_order": "none"}, "notes_on_the_results": {"notes": ["Every transition is moved up by 0.65 eV, which makes the least direct gap 3.49 eV, as in HSE06. The band gap in HSE06 is 3.08 eV, and without phonons nothing is absorbed between the two.", "The transition across r²SCAN's least direct gap, at a point near k = (0, 0.82, 0), is forbidden or nearly so: its Kane energy 2|p|²/m is under 0.01 eV. The first transition at that point whose mean Kane energy is 1 eV or more lies 0.66 eV higher.", "Direct absorption that is under 1 per μm, but can still matter in a thick piece, begins at the least direct gap of 3.49 eV.", "The polarisations' onsets lie close together: their spread, from where one reaches 1 per μm to where all do, is 0.06 eV.", "Up to 10 eV, the mean ε₂, smoothed by 0.1 eV, has peaks of 9.4 at 4.3 eV and 7.0 at 7.0 eV.", "Sunlight (AM1.5G) offers 1.5 mA/cm² above the band gap of 3.08 eV, of which a film 500 nm thick on a mirror, with no reflection at its front, absorbs 0.1 by direct transitions. With only the radiative loss of a perfect absorber with that gap, a film's efficiency would be 0.2%. With so indirect a gap a real film also absorbs with a phonon's help, as silicon does, and could be far more efficient."]}, "run_times": {"this_property": ["HSE06 single point with band energies (12 atoms, 36 k-points, bands at 4 k-points): 24 s on 16 vCPUs (Intel Xeon).", "r²SCAN single point with independent-particle optics (12 atoms, 4×4×4 k-mesh, 113 bands, k·p interpolation between the k-points): 90 s on 4 vCPUs (Intel Xeon).", "r²SCAN single point with independent-particle optics (12 atoms, 4×4×4 k-mesh, 1 k-point for the optics, 38 empty bands): 22 s on 4 vCPUs (Intel Xeon).", "Together these used 14 vCPU-minutes."]}}